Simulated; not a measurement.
{"formula": "Ba4SiP4", "space_group": "P-43n", "property": "lattice thermal conductivity", "of": {"temperature_K": 600}, "method": {"name": "the phonons' Boltzmann equation with three-phonon, four-phonon and isotope scattering, and wave-like tunnelling between branches, on forces from r²SCAN+rVV10", "program": "The DFT code, phono3py 4.13 and FourPhonon 1.3, with our own scripts for the force constants", "known_error": "In our test of r²SCAN near 300 K on 7 crystals with such strongly damped phonons, it was typically a factor of 1.4 from the measured value, and mostly too low."}, "notes": ["The crystal is taken as perfectly ordered, and any mixing of its elements on one kind of site, as in a solid solution, would usually lower the conductivity, and greatly if their masses differ widely.", "The conductivity is a mean over directions, for the perfect lattice as it is at 0 K, whether or not that survives to this temperature.", "The force constants were fitted to the forces in 20 randomly displaced supercells, with Born charges found by perturbation theory with r²SCAN.", "The strongest bonds set the cubic forces' share, which says little of a loosely held atom.", "The carriers' medians are weighted by the heat that each mode carries, and that of the free path needn't be the product of the other two. These medians follow whichever modes still carry the heat, so more scattering can raise them.", "Branches are counted from the lowest at each wavevector.", "The phonons' mesh has 125 wavevectors, and a listed mode's share of the heat is that of all its equivalent wavevectors together. The modes nearest Γ also stand for the longer waves that the mesh misses, so their shares, and those of the lowest frequencies, depend on the mesh.", "Tunnelling between branches is in the conductivity, and is left out of the shares of the heat and of the medians.", "An element's sites are numbered in the order in which the structure lists them.", "Wavevectors q are in the reciprocal axes of the conventional cell.", "The remaining notes are on the crystal's structure and ground state.", "The gap in r²SCAN+rVV10 is typically 20 to 30% too narrow, by our tests."], "caution": "Some of these results are doubtful; see the notes after them.", "structure": {"cell": {"a": 13.02}, "sites": [["Ba", "8e", 0.1462, 0.1462, 0.1462], ["Ba", "24i", 0.093, 0.3538, 0.8668], ["Si", "2a", 0, 0, 0], ["Si", "6c", 0.25, 0.5, 0], ["P", "8e", 0.3984, 0.3984, 0.3984], ["P", "24i", 0.101, 0.3462, 0.6086]], "relaxed_in": "r²SCAN+rVV10", "starting_structure": "a calculated one from the Materials Project"}, "values": {"conductivity_W_per_m_K": 1.3, "isotopically_pure_conductivity_W_per_m_K": 1.3, "conductivity_in_100_nm_grains_W_per_m_K": 0.89, "frequency_below_which_heat_is_carried_in_100_nm_grains_cm-1": {"50%": 30, "90%": 52}, "percent_of_heat_by_the_lowest_three_branches_in_100_nm_grains": 67, "lattice_thermal_diffusivity_mm2_per_s": 0.95, "isochoric_heat_capacity_MJ_per_m3_K": 1.33, "heat_carriers": {"median_free_path_nm": 44, "median_speed_km_per_s": 2.1, "median_lifetime_ps": 20, "percent_of_heat_capacity_that_carries_half_the_heat": 0.37}, "frequency_below_which_heat_is_carried_cm-1": {"50%": 29, "90%": 47}, "percent_of_heat_by_frequency_cm-1": {"0 to 20": 23, "20 to 30": 34, "30 to 40": 24, "40 to 50": 12, "50 to 60": 4, "over 60": 4}, "percent_of_heat_by_branch": {"1": 28, "2": 20, "3": 28, "4": 5, "5": 3, "6": 4, "7 to 216": 11}, "modes_that_carry_the_most_heat": [{"branch": 3, "at": "q = (1/5, 1/5, 0)", "equivalent_wavevectors": 12, "frequency_cm-1": 30, "speed_km_per_s": 4.0, "lifetime_ps": 20, "percent_of_heat": 9.4}, {"branch": 3, "at": "q = (1/5, 0, 0)", "equivalent_wavevectors": 6, "frequency_cm-1": 23, "speed_km_per_s": 4.4, "lifetime_ps": 22, "percent_of_heat": 7.3}, {"branch": 1, "at": "q = (1/5, 1/5, 0)", "equivalent_wavevectors": 12, "frequency_cm-1": 15, "speed_km_per_s": 2.1, "lifetime_ps": 55, "percent_of_heat": 7.0}, {"branch": 1, "at": "q = (1/5, 0, 0)", "equivalent_wavevectors": 6, "frequency_cm-1": 11, "speed_km_per_s": 2.1, "lifetime_ps": 85, "percent_of_heat": 6.2}, {"branch": 2, "at": "q = (1/5, 0, 0)", "equivalent_wavevectors": 6, "frequency_cm-1": 11, "speed_km_per_s": 2.1, "lifetime_ps": 85, "percent_of_heat": 6.2}, {"branch": 3, "at": "q = (1/5, 1/5, 1/5)", "equivalent_wavevectors": 8, "frequency_cm-1": 35, "speed_km_per_s": 3.8, "lifetime_ps": 22, "percent_of_heat": 5.7}, {"branch": 1, "at": "q = (2/5, 1/5, 0)", "equivalent_wavevectors": 24, "frequency_cm-1": 24, "speed_km_per_s": 2.0, "lifetime_ps": 28, "percent_of_heat": 4.9}, {"branch": 6, "at": "q = (2/5, 1/5, 0)", "equivalent_wavevectors": 24, "frequency_cm-1": 47, "speed_km_per_s": 3.2, "lifetime_ps": 8.8, "percent_of_heat": 4.1}], "heat_capacity_weighted_anharmonic_linewidth_percent_of_frequency": 5.6, "cubic_forces_at_classical_thermal_displacements_percent_of_harmonic": 29, "four_phonon_percent_of_heat_carrying_phonons_scattering": 10, "tunnelling_percent_of_conductivity": 23}, "ground_state": {"method": "r²SCAN+rVV10", "program": "dft", "energy_above_hull_meV_per_atom": 0, "magnetic_order": "none"}, "notes_on_the_results": {"notes": ["The conductivity would be 9% higher without four-phonon scattering, and unchanged in the relaxation-time approximation.", "Our own correction for the longest sound waves, which phono3py's mesh samples poorly, gives 14% of the conductivity.", "The grains' walls are taken to scatter every phonon. The conductivity in grains includes 0.29 W/(m K) of tunnelling, which was calculated again with the walls' scattering added to the modes' widths.", "Tunnelling isn't calculated again for the mean values without four-phonon scattering and with one isotope of each element, but is held at 0.29 W/(m K).", "By the fitted force constants, the lowest optical mode at Γ is 40 cm⁻¹, with 79% of its kinetic energy on Ba (75% on Ba2) and 17% on P (16% on P2); and the lowest mode of the waves that double the cell, at X, is 26 cm⁻¹, moving the atoms mostly across the wavevector, with 80% of its kinetic energy on Ba (60% on Ba2 and 20% on Ba1) and 17% on P (13% on P2). Under 40 cm⁻¹ the fit can be off by tens of cm⁻¹, and can hide a weak instability. A mode can be low because its atoms are heavy, so these shares needn't show which atom is held most loosely.", "At 600 K its phonons are strongly damped. Heat then also shifts their frequencies, which is left out, and can change the value by a third or more.", "A separate calculation of its harmonic spectrum, by frozen waves, found no imaginary mode at its own wavevectors."]}, "run_times": {"this_property": ["Drawing of randomly displaced supercells: 6 s on 4 vCPUs (AMD EPYC).", "r²SCAN+rVV10 single point, 24 runs: from 34 s (216 atoms, 1 k-point) to 3.7 min (360 atoms, 2 k-points) on 16 vCPUs (AMD EPYC), summing to 41 min.", "r²SCAN DFPT permittivity and Born charges with their ground state (72 atoms, 3×3×3 k-mesh, further k-points of its own for the field's response): 1.9 min on 16 vCPUs (AMD EPYC).", "phono3py and FourPhonon, phonon Boltzmann transport with three-phonon scattering and randomly sampled four-phonon processes, after a fit of force constants to given forces (72 atoms, 125 three-phonon q-points): 10 min on 16 vCPUs (AMD EPYC).", "Together these used 14 vCPU-hours."]}}